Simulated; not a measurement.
{"formula": "Ti3NiPd2", "space_group": "Cmmm", "property": "relaxed structure and formation energy", "method": {"name": "r²SCAN", "program": "dft", "known_error": "On alloys and other crystals with few anions or none in our tests, it missed measured formation enthalpies by 0.05 eV per atom and volumes by 1.5% on average. Its competing phases and elements may have used any of our builds. Put on one zero, their energies agreed within 0.13 meV per atom in nine of ten, but about one magnetic run in fifty ended in another state."}, "notes": ["A learned potential took the relaxation's first steps, and DFT finished it. No distortion of lower symmetry was looked for, except any that an order of spins or orbitals brings, so the crystal may be unstable against one.", "The hull is built from a list of measured and predicted phases of these elements, in the same method. Most of those were relaxed by a learned potential and then loosely by DFT, which in a few left the potential's cell as it was.", "In our tests the cohesive energies of 22 transition metals missed by 0.4 eV per atom on average, and a compound carries its elements' errors in proportion.", "The states at the Fermi level are averaged over about 0.1 eV.", "A label such as Ti1 counts that element's sites, in the structure's order.", "The formation energy is relative to ω-Ti (lower in r²SCAN than its usual form), ferromagnetic fcc Ni and fcc Pd (ferromagnetic in r²SCAN, unlike the real metal; the moments lower that metal by about 10 meV per Pd atom).", "Our list of phases has no other structure of this formula, so none was compared.", "r²SCAN can give a metal moments that are too large, or that the real one lacks, and can choose the wrong order."], "caution": "Some of these results are doubtful; see the notes after them.", "values": {"formation_energy_eV_per_atom": -0.455, "energy_above_hull_meV_per_atom": 50, "cohesive_energy_eV_per_atom": 4.94, "band_gap_eV": 0.0, "states_at_fermi_level_per_eV_per_atom": 0.96, "unenhanced_sommerfeld_coefficient_mJ_per_K2_per_mol_of_atoms": 2.27, "density_g_per_cm3": 7.79, "volume_Å3_per_atom": 14.75, "magnetic_order": "antiferromagnetic", "kind_of_order_is_decided_in_this_method": false, "net_moment_μB_per_formula_unit": 0.0, "dimensions_of_bonding": 3, "is_polar": false, "nearest_neighbours_Å": {"Ti–Ni": 2.62, "Ti–Pd": 2.69}, "neighbours": {"Ti1": "6 Pd (2 at 2.70, 2 at 2.75 and 2 at 2.76 Å), 2 Ni at 2.71 Å and 4 Ti at 2.84 Å [cuboctahedron]", "Ti2": "3 Ni (1 at 2.62 and 2 at 2.65 Å), 5 Pd at 2.69 to 2.83 Å and 4 Ti (2 at 2.75 and 2 at 2.84 Å) [cuboctahedron]", "Ni": "8 Ti (2 at 2.62, 4 at 2.65 and 2 at 2.71 Å), 2 Ni at 2.79 Å and 2 Pd at 2.82 Å [cuboctahedron]", "Pd1": "8 Ti (4 at 2.69 and 4 at 2.70 Å) and 4 Ni at 2.82 Å [cuboctahedron]", "Pd2": "8 Ti (4 at 2.75 and 4 at 2.83 Å) and 4 Pd at 2.81 Å [cuboctahedron]", "Pd3": "8 Ti (2 at 2.76, 2 at 2.77 and 4 at 2.80 Å) and 4 Pd (2 at 2.80 and 2 at 2.81 Å) [cuboctahedron]"}, "lowest_mixture_of_other_formulas": [{"formula": "Ti2Ni2Pd", "space_group": "P4/mbm", "share_of_atoms": 0.417, "formation_energy_eV_per_atom": -0.498, "structure_is_from": "Alexandria"}, {"formula": "Ti2Pd", "space_group": "I4/mmm", "share_of_atoms": 0.375, "formation_energy_eV_per_atom": -0.453, "structure_is_from": "the Materials Project"}, {"formula": "Ti2Pd3", "space_group": "Cmcm", "share_of_atoms": 0.208, "formation_energy_eV_per_atom": -0.616, "structure_is_from": "the Materials Project"}], "energy_above_that_mixture_meV_per_atom": 50}, "structure": {"cell": {"a": 3.966, "b": 11.933, "c": 7.48}, "sites": [["Ti", "4k", 0, 0, 0.2451], ["Ti", "8n", 0, 0.3299, 0.236], ["Ni", "4i", 0, 0.1677, 0], ["Pd", "2b", 0.5, 0, 0], ["Pd", "2c", 0.5, 0, 0.5], ["Pd", "4j", 0, 0.1669, 0.5]], "relaxed_in": "r²SCAN", "before_relaxation": {"source": "a calculated one from the Alexandria database", "space_group": "Cmmm", "cell": {"a": 3.991, "b": 11.972, "c": 7.511}, "sites": [["Ti", "4k", 0, 0, 0.2439], ["Ti", "8n", 0, 0.3302, 0.2365], ["Ni", "4i", 0, 0.1692, 0], ["Pd", "2b", 0.5, 0, 0], ["Pd", "2c", 0.5, 0, 0.5], ["Pd", "4j", 0, 0.1668, 0.5]]}}, "notes_on_the_results": {"notes": ["The magnetic order is undecided, since the lowest states are too close to rank with confidence."]}, "run_times": {"relaxation_and_ground_state": ["The learned potential PET-OMat, first guess at the structure, which DFT may not use (12 atoms): 11 s on 4 vCPUs (AMD EPYC).", "r²SCAN single point, 2 runs (12 atoms): 13 s (240 k-points, light settings) and 19 s (48 k-points, spin-polarised) on 4 vCPUs (Intel Xeon).", "r²SCAN single point, 64 runs (spin-polarised): from 9 s (12 atoms, 240 k-points, light settings) to 3.2 min (24 atoms, 144 k-points, light settings) on 16 vCPUs, summing to 41 min.", "r²SCAN relaxation (12 atoms, 240 k-points, spin-polarised, 5 steps): 25 s on 16 vCPUs (Intel Xeon).", "r²SCAN single point, 2 runs (24 atoms, spin-polarised, light settings): 57 s (160 k-points) and 3.7 min (120 k-points) on 16 vCPUs (Intel Xeon).", "r²SCAN single point with band energies (12 atoms, 540 k-points, bands at 204 k-points, spin-polarised): 45 s on 16 vCPUs (AMD EPYC).", "Together these used 12 vCPU-hours."]}}